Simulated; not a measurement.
{"title": "A matched pair for the selective deposition of Ru: Ru(tmm)(CO)₃, with hexyne as the inhibitor, on Mo(110) and on SiO₂", "precursor": "Ru(tmm)(CO)₃ [tricarbonyl(trimethylenemethane)ruthenium]", "inhibitor": "hexyne [3-hexyne]", "co-reactant": "H₂ [hydrogen]", "series": ["Selective deposition: Ru(tmm)(CO)₃ [tricarbonyl(trimethylenemethane)ruthenium], after hexyne [3-hexyne], on two surfaces. The first is each member in turn, and the second is amorphous SiO₂ with 4.1 OH per nm²", "Selective deposition: each precursor, after hexyne [3-hexyne], on two surfaces. The first is bare Mo(110), and the second is amorphous SiO₂ with 4.1 OH per nm²", "Selective deposition: Ru(tmm)(CO)₃ [tricarbonyl(trimethylenemethane)ruthenium], after each inhibitor, on two surfaces. The first is bare Mo(110), and the second is amorphous SiO₂ with 4.1 OH per nm²"], "method": "Plane-wave PAW DFT, on periodic slabs. Learned potentials quenched any glass and proposed the poses and paths, and r²SCAN+rVV10 refined the lowest, so it gives the structures, bond lengths and charges. The other functionals' energies are single points on those structures, with hybrids only where the slab has a gap. A lower pose or path may exist, and only a few sorts of first reaction were searched. On a layer those were up to three sorts at what is left of the surface, and one attack on the inhibitor.", "known_errors": "Such calculations failed our test of whether they predict a measured selectivity. A kinetic rule, which we fixed beforehand, turned their energies into a call of growth on one surface, on the other, or with no selectivity. It was right for 22 of 50 published cases (44%), where always saying “no selectivity” is right for 25. Of the 25 selective cases it got 6 and had 3 backwards, and it called 9 of the other 25 selective. Where all the functionals agreed it was right for 19 of 38. On 24 further cases it got 11, as does that same guess. This tests the slabs, the energies and that rule together, and says nothing of any one energy's accuracy. The simpler comparisons of rates that are given here weren't tested themselves, and neither they nor the methods' agreement should be read as a forecast of whether or where a film grows. Each surface is one small, ideal patch, which is taken to stay as it is. A rate is that of the most reactive site that was found, however scarce, so a face with few such sites can seem as reactive as one with many. Steps, grain boundaries, dirt, later reactions, the precursor's decomposition in the gas and the growth of nuclei are left out, so a ratio of first steps' rates isn't a film's selectivity. This method's transition states missed our check against measurements: r²SCAN+rVV10 put 18 of 19, mostly of small molecules on silicon and metals, lower against the gas than experiments do, and was off by 0.38 eV on average (76% of their mean size, or 3.7 decades in a rate at 250 °C), and rev-vdW-DF2 by 0.30 eV (59%). A second check judged r²SCAN+rVV10's mean errors by pass marks that we fixed beforehand. Its measurements are mostly of small molecules, and its desorptions mostly of weakly bound ones, near 200 K. The 55 free-energy barriers to desorption from metals were 22% off, mostly too high, which passes, but is no better than guessing one value for all (rev-vdW-DF2 was 30% off, mostly too low, and misses). Without Au and Ag r²SCAN+rVV10's error is 32%, which would miss. The 31 on bare oxides and graphite were 18% off, which passes (rev-vdW-DF2 was 29% off, and misses). The 20 prefactors of desorption were 1.5 decades off, mostly too high, which only just passes, but is no better than guessing one value for all. The 16 free-energy barriers to a first reaction on metals were 26% off, mostly too low, which misses (rev-vdW-DF2 was 26% off, mostly too low, and misses). The 14 free-energy barriers to a layer's decomposition on metals were 51% off, mostly too high, which misses, and is no better than guessing one value for all (rev-vdW-DF2 was 50% off, and misses). The worst was four times too high, in a perfect layer that left its fragments no free site, and 3 more layers gave no value. The 10 chances that a precursor reacts at a collision were 4.2 decades off, too high in 8, which misses, and is no better than guessing one value for all (rev-vdW-DF2 was 4.0 decades off, too high in 8, and misses). About half of those references are our estimates from the dose that saturates a face, whereas the calculation is for its best site. The 12 chances that H₂ or CH₄ reacts at a collision with a metal were 1.6 decades off, too high in 12, which passes (rev-vdW-DF2 was 1.0 decades off, too high in 10, and passes). The 43 full layers' densities were 27% off, which misses. On metals the outcome was right for 42 of 43 molecules that react on heating, and 18 of 27 that leave whole, which misses. Another 5 of its slowest cases hadn't ended. No rate was checked for a precursor of Mo, Ru or Hf, on a native oxide, or for any precursor on a layer. The SiO₂ slab isn't in its lowest form. The values here count from the slab as it was prepared, unless they say otherwise.", "definitions": "Energies are electronic ones, in eV, with no zero-point term. A binding energy, a top and a reaction energy count from the surface and the molecule apart, and are negative where they lie lower. A reaction's top is its highest saddle, or what stands in for one, and its products may lie higher still. Its barrier is that top above the whole molecule's bound state, as it's given. No barrier was searched between that state and the gas or a path's start, so the desorption barrier is taken as the binding's size. A reaction's values are those of the site where its path was followed, and its product may lie lower at another. A table of the fastest reaction's rates takes each method's own fastest at each temperature. But on a layer each reaction's way in from the gas was followed too, and gives the top where it's the harder step. A layer's loss counts from the intact layer, with any co-reactant apart. It's that of one of the better-held molecules, so a weaker one may go sooner, and the last ones later. A method that has no value for it is given r²SCAN+rVV10's in the fates. Those and the uptakes are a freshly dosed layer's, before any co-reactant. A star marks what is bound to the surface, and ·H a molecule or ligand that has taken up a hydrogen.", "rates": {"about": "Rates are by transition-state theory, from each named method's energies on r²SCAN+rVV10's structures, with a value for each temperature. The spread is the range of the methods' logarithms. rev-vdW-DF2 and optB88-vdW are close kin, so their agreement shows little. Gases are ideal, with their translation, rigid rotation, symmetry number and spin. Calculated vibrations are r²SCAN+rVV10's harmonic ones, of the whole molecule and of the surface's light atoms that it engages. A small imaginary one counts as real, and any under 50 cm⁻¹ is raised to that. Estimated vibrations come from a rule of ours, which turns a gas's rigid motions into soft vibrations and is fitted to calculated ones, so their prefactors are only typical ones. On 919 calculated states, most of them outside that fit, it misses the free energy's thermal part by 12% on average (about 13-fold in a rate at 280 °C), and by far more with bulky ligands, so it's shifted to match a like calculated state where there is one. For a bulky precursor that is bonded or reacting on an insulator's layer, that shift instead comes from fits of ours to how tightly its structure is held, made on about 4,000 calculated states. With each face left out in turn, they miss those states' thermal part by 5% on average (about threefold in a rate at 250 °C). They're less sure in the most crowded states, and at a top that is no saddle. On a conductor's layer the same fits are used, and are less sure, since they were made on insulators. They're corrected there by half of their mean miss on the clean face, for that precursor or else for others. Every site is taken to cover 0.2 nm², to match the calculated one, to ignore its neighbours and to trap each molecule that strikes it while it's empty. Desorption follows from that by detailed balance. “At once” marks a constant over kT/h, about 10¹³ s⁻¹, where this theory fails and no spread is given. A reaction's rate is how fast an unreacted site is converted for good, if that were its only reaction. A product can fall back until its by-product leaves, or until a further step uses it up, which is assumed to take a second. Only the time that a site spends unreacted is counted, so a rate can exceed that step's. A layer's group that leaves as a molecule counts as lost only once it's in the gas. An H atom that splits off an arriving molecule on a metal is assumed not to return. The rate includes the wait for a molecule, so it can't exceed the collisions, and methods that all reach that limit may still differ on the barrier. Tunnelling, other conformers and a weakly bound molecule's free gliding are left out, so the spread isn't the whole error. These are single steps on an ideal face, and not rates of growth.", "celsius": [150, 250, 350], "pressures_Pa": {"precursor": 10, "inhibitor": 100, "co-reactant": 100}}, "surfaces": {"Mo(110)": {"is": "bare Mo(110)", "work_function_eV": {"r²SCAN+rVV10": 4.74}}, "SiO₂": {"is": "amorphous SiO₂ with 4.1 OH per nm²", "note": "This is one patch of 1.5 nm² of one glass, whose sites differ from each other and from other patches'. It has strained small rings, and hollows about 5 Å deep.", "its_form_here": "These are the values of another form of the surface, 0.02 eV below the prepared one in r²SCAN+rVV10, to which it relaxed once a molecule was taken off.", "slab's_band_edges_from_the_vacuum_eV": {"r²SCAN+rVV10": {"highest_filled": -7.92, "lowest_empty": -1.73}, "HSE06-D3(BJ)": {"highest_filled": -8.86, "lowest_empty": -1.55}}}}, "precursor_on_the_clean_surfaces": {"Mo(110)": {"cell": "1.12 nm², 64 atoms before the gas, 3×3 k-points and 540 eV", "doubts": ["Some of these results are doubtful; see the notes after them."], "whole_molecule": {"shortest_distances_Å": {"its Ru to the face's Mo": 2.58, "its C to the face's Mo": 2.08, "its O to the face's Mo": 2.05}, "its_most_stretched_bond": "Ru–C, by 74%", "bader_charge_of_the_bound_molecule_e": -3.07, "binding_energy_eV": {"r²SCAN+rVV10": -5.73, "rev-vdW-DF2": -5.14, "optB88-vdW": -4.86, "spread": "0.87 eV (15%)"}, "vibrations": "calculated", "desorption": {"log10_prefactor_per_second_at_250_C": 20.3, "log10_rate_constant_per_second": {"r²SCAN+rVV10": [-49.7, -36.3, -27.3], "rev-vdW-DF2": [-42.7, -30.7, -22.5], "optB88-vdW": [-39.4, -27.9, -20.2], "spread": [10.3, 8.4, 7.1]}}}, "fastest_reaction_by_r²SCAN+rVV10_at_250_C": {"equation": "Ru(tmm)(CO)₃ → C₇H₅O₃Ru* + H*, by C–H scission", "sort": "scission of one of its C–H bonds", "lengths_at_its_top_Å": {"C–H, parting": 1.61}, "bader_charge_of_the_gas's_atoms_at_its_end_e": -3.65, "reaction_energy_eV": {"r²SCAN+rVV10": -6.09, "rev-vdW-DF2": -5.43, "optB88-vdW": -5.11, "spread": "0.98 eV (16%)"}, "vibrations": "calculated and estimated", "log10_prefactor_per_second_at_250_C": 13.3}, "other_reactions": [{"equation": "Ru(tmm)(CO)₃ → Ru(tmm)(CO)₂* + CO*", "doubts": ["Some of these results are doubtful; see the notes after them."], "r²SCAN+rVV10": {"reaction_energy_eV": -5.9}, "notes_on_the_results": {"doubts": ["At 250 °C its product mostly falls back.", "Another proposed path, which might be lower, came to nothing in DFT.", "Its reaction energy is that of a lower form of the product, to which no way was calculated."]}}], "notes_on_the_results": {"doubts": ["The bound molecule has a bond far longer than in the gas (Ru–C, by 74%), so it's only loosely called whole. Its binding, and the barriers that count from it, are those of a molecule that has already opened or partly come apart."]}}, "SiO₂": {"cell": "1.45 nm², 101 atoms before the gas, 1×1 k-points and 540 eV", "whole_molecule": {"shortest_distances_Å": {"its O to the face's H": 2.04}, "bader_charge_of_the_bound_molecule_e": 0.04, "binding_energy_eV": {"r²SCAN+rVV10": -0.86, "rev-vdW-DF2": -0.73, "optB88-vdW": -1.06, "HSE06-D3(BJ)": -0.93, "ωB97M-V": -0.89, "spread": "0.33 eV (38%)"}, "vibrations": "calculated", "desorption": {"log10_prefactor_per_second_at_250_C": 17.6, "log10_rate_constant_per_second": {"r²SCAN+rVV10": [8.8, 10.5, 11.6], "rev-vdW-DF2": [10.3, 11.7, 12.7], "optB88-vdW": [6.3, 8.5, 9.9], "HSE06-D3(BJ)": [7.9, 9.8, 11.0], "ωB97M-V": [8.4, 10.2, 11.4], "spread": [4.0, 3.2, 2.8]}}}, "fastest_reaction_by_r²SCAN+rVV10_at_250_C": {"equation": "O–H* + Ru(tmm)(CO)₃ → O–Ru(CO)₃(tmm·H)*", "doubts": ["Some of these results are doubtful; see the notes after them."], "sort": "addition of the face's O–H to its tmm ligand and its Ru", "lengths_at_its_top_Å": {"O–H, parting": 1.51, "H–C, forming": 1.3, "Ru–O, forming": 3.41}, "bader_charge_of_the_gas's_atoms_at_its_end_e": 0.73, "reaction_energy_eV": {"r²SCAN+rVV10": -1.23, "rev-vdW-DF2": -1.05, "optB88-vdW": -1.39, "HSE06-D3(BJ)": -1.19, "ωB97M-V": -1.33, "spread": "0.34 eV (28%)"}, "vibrations": "calculated", "log10_prefactor_per_second_at_250_C": 12.0, "notes_on_the_results": {"doubts": ["By r²SCAN+rVV10 at 250 °C its product mostly falls back, so its rate rests on the assumed further step, and would be higher if that is quicker.", "Its reaction energy is that of a lower form of the product, to which no way was calculated."]}}, "other_reactions": [{"equation": "Ru(tmm)(CO)₃ → Ru(tmm)(CO)₂* + CO", "doubts": ["Some of these results are doubtful; see the notes after them."], "r²SCAN+rVV10": {"reaction_energy_with_the_by_product_in_the_gas_eV": 0.93}, "notes_on_the_results": {"doubts": ["Its saddle is very loose, or another motion's."]}}]}}, "inhibitor_on_the_clean_surfaces": {"Mo(110)": {"cell": "1.12 nm², 64 atoms before the gas, 3×3 k-points and 510 eV", "whole_molecule": {"shortest_distances_Å": {"its C to the face's Mo": 2.14}, "its_most_stretched_bond": "C–C, by 17%", "bader_charge_of_the_bound_molecule_e": -1.14, "binding_energy_eV": {"r²SCAN+rVV10": -4.51, "rev-vdW-DF2": -4.14, "optB88-vdW": -4.0, "spread": "0.51 eV (11%)"}, "vibrations": "calculated", "desorption": {"log10_prefactor_per_second_at_250_C": 18.9, "log10_rate_constant_per_second": {"r²SCAN+rVV10": [-34.8, -24.5, -17.6], "rev-vdW-DF2": [-30.3, -20.9, -14.5], "optB88-vdW": [-28.7, -19.6, -13.4], "spread": [6.1, 4.9, 4.2]}}}, "fastest_reaction_by_r²SCAN+rVV10_at_250_C": {"equation": "hexyne → C₆H₉* + H*, by C–H scission", "doubts": ["Some of these results are doubtful; see the notes after them."], "sort": "scission of one of its C–H bonds", "lengths_at_its_top_Å": {"C–H, parting": 1.64}, "bader_charge_of_the_gas's_atoms_at_its_end_e": -1.77, "reaction_energy_eV": {"r²SCAN+rVV10": -4.54, "rev-vdW-DF2": -4.16, "optB88-vdW": -4.0, "spread": "0.54 eV (12%)"}, "vibrations": "calculated", "log10_prefactor_per_second_at_250_C": 13.2, "notes_on_the_results": {"doubts": ["By r²SCAN+rVV10 at 250 °C its H could return within a second, so its rate holds only if that H is carried off.", "Its reaction energy is that of a lower form of the product, to which no way was calculated."]}}}}, "inhibitor_layers": {"Mo(110)": {"form": "a layer of C₆H₉ from hexyne, held by C–Mo bonds (hexyne → C₆H₉* + ½ H₂)", "molecules_in_the_cell": 5, "molecules_per_nm2": 3.3, "height_Å": 4.7, "bonds_to_the_face": {"C–Mo": {"for_each_molecule": 7.2, "mean_Å": 2.26}}, "share_of_the_face_hidden_from_above": 0.96, "widest_opening_from_above_Å": 0.9, "widest_opening_with_one_missing_Å": 2.6, "energy_of_adding_the_first_eV": {"r²SCAN+rVV10": -3.76, "rev-vdW-DF2": -3.53, "optB88-vdW": -3.39, "spread": "0.37 eV (10%)"}, "loss_by_H₂": {"equation": "C₆H₉* + H₂ → hexyne + H*", "doubts": ["Some of these results are doubtful; see the notes after them."], "note": "In r²SCAN+rVV10 its top is crossed far faster than this, and the rate is set by the escape of what leaves.", "reaction_energy_with_the_by_product_adsorbed_eV": {"r²SCAN+rVV10": -1.22, "rev-vdW-DF2": -1.0, "optB88-vdW": -1.0, "spread": "0.22 eV (18%)"}, "reaction_energy_with_the_by_product_in_the_gas_eV": {"r²SCAN+rVV10": 1.8, "rev-vdW-DF2": 1.67, "optB88-vdW": 1.59, "spread": "0.21 eV (12%)"}, "vibrations": "calculated", "log10_rate_per_molecule_per_second": {"r²SCAN+rVV10": [-17.2, -10.0, -5.6], "rev-vdW-DF2": [-13.1, -7.2, -4.3], "optB88-vdW": [-11.5, -6.4, -3.7], "spread": [5.7, 3.6, 1.9]}, "notes_on_the_results": {"doubts": ["Its path passes through a minimum at -1.17 eV in r²SCAN+rVV10, and its rate includes the wait there, with another state's vibrations standing in for that minimum's.", "One of its bonds parts where no saddle was located, so its saddle is that of another stage.", "Its saddle is very loose, or another motion's.", "The layer is crowded, in that its weakest molecule gains 1.1 eV less than a lone one in r²SCAN+rVV10. Any one molecule's loss can relieve that, so a fast loss may only thin the layer."]}}}, "SiO₂": {"form": "a layer of C₆H₁₁ from hexyne, held by C–O bonds, in place of some of the face's H (hexyne + H* → C₆H₁₁*)", "doubts": ["Some of these results are doubtful; see the notes after them."], "molecules_in_the_cell": 5, "molecules_per_nm2": 3.4, "height_Å": 4.4, "bonds_to_the_face": {"C–O": {"for_each_molecule": 1.0, "mean_Å": 1.39}}, "share_of_the_face_hidden_from_above": 0.94, "widest_opening_from_above_Å": 1.2, "widest_opening_with_one_missing_Å": 4.1, "face's_protons_left_in_the_cell": {"O–H": 1}, "energy_of_adding_the_first_eV": {"r²SCAN+rVV10": -1.68, "rev-vdW-DF2": -1.61, "optB88-vdW": -1.79, "HSE06-D3(BJ)": -1.78, "ωB97M-V": -1.64, "spread": "0.18 eV (11%)"}, "notes_on_the_results": {"doubts": ["By r²SCAN+rVV10 this form wouldn't be taken up in 100 s at 100 Pa and then stay for a second, between 100 and 300 °C, so the layer may not form.", "The layer with a hole lies 0.3 eV above the best packing of as many molecules, and one of its face's atoms is 1.6 Å from its place on the clean face. So the hole may be more reactive than a site that was never filled."]}}}, "precursor_on_a_full_layer": {"Mo(110)": {"cell": "1.54 nm², with 163 atoms in the slab and its layer, 2×2 k-points and a cutoff of 540 eV", "not_searched": ["No attack on the inhibitor was searched, since none of the usual sorts suits it and this precursor."], "whole_molecule": {"shortest_distances_Å": {"its C to an inhibitor's H": 2.73}, "height_of_its_Ru_above_the_undisturbed_layer's_highest_heavy_atom_Å": 3.2, "bader_charge_of_the_bound_molecule_e": -0.01, "binding_energy_eV": {"r²SCAN+rVV10": -0.5, "rev-vdW-DF2": -0.43, "optB88-vdW": -0.62, "spread": "0.19 eV (38%)"}, "vibrations": "estimated", "desorption": {"log10_rate_constant_per_second": {"r²SCAN+rVV10": [12.9, "at once", "at once"], "rev-vdW-DF2": ["at once", "at once", "at once"], "optB88-vdW": [11.5, 12.7, "at once"]}}}, "other_reactions": [{"equation": "Ru(tmm)(CO)₃ → C₇H₅O₃Ru* + H*, by C–H scission", "r²SCAN+rVV10": {"reaction_energy_eV": 0.4}}]}, "SiO₂": "It wasn't calculated, since this layer isn't shown to stay at any of these temperatures, by any of the methods."}, "precursor_on_a_layer_with_one_molecule_missing": {"Mo(110)": {"cell": "1.54 nm², with 148 atoms in the slab and its layer, 2×2 k-points and a cutoff of 540 eV", "not_searched": ["No attack on the inhibitor was searched, since none of the usual sorts suits it and this precursor.", "The products of scission of its Ru–CO bond didn't keep their bonds as DFT relaxed them."], "whole_molecule": {"shortest_distances_Å": {"its C to the face's Mo": 2.06, "its O to the face's Mo": 1.99}, "height_of_its_Ru_above_the_undisturbed_layer's_highest_heavy_atom_Å": -1.0, "bader_charge_of_the_bound_molecule_e": -2.14, "binding_energy_eV": {"r²SCAN+rVV10": -1.75, "rev-vdW-DF2": -1.26, "optB88-vdW": -1.24, "spread": "0.51 eV (29%)"}, "vibrations": "estimated", "desorption": {"log10_prefactor_per_second_at_250_C": 21.2, "log10_rate_constant_per_second": {"r²SCAN+rVV10": [0.5, 4.5, 7.1], "rev-vdW-DF2": [6.3, 9.2, 11.1], "optB88-vdW": [6.6, 9.4, 11.3], "spread": [6.1, 4.9, 4.2]}}}, "fastest_reaction_by_r²SCAN+rVV10_at_250_C": {"equation": "Ru(tmm)(CO)₃ → C₇H₅O₃Ru* + H*, by C–H scission", "doubts": ["Some of these results are doubtful; see the notes after them."], "sort": "scission of one of its C–H bonds", "lengths_at_its_top_Å": {"C–H, parting": 1.26}, "reaction_energy_eV": {"rev-vdW-DF2": -1.22, "optB88-vdW": -1.3}, "vibrations": "estimated", "log10_prefactor_per_second_at_250_C": 15.2, "notes_on_the_results": {"doubts": ["Its saddle wasn't followed down to the reactants and the products."]}}}, "SiO₂": "It wasn't calculated, since this layer isn't shown to stay at any of these temperatures, by any of the methods."}, "comparison": {"about": "These are calculated steps on ideal slabs, and no forecast of whether or where a film grows, even where the methods agree. A rule that we built on such steps called 22 of 50 published cases of selective deposition rightly (44%), where always saying “no selectivity” gets 25. What follows comes from the same states as the rates above. The precursor's uptake is how often an empty site gains it for at least a second. Where the bound molecule stays that long, every collision is assumed to count, less any that a calculated saddle before that state turns back. Otherwise it's the collisions times the chance of its likeliest reaction that leaves its central atom there. It has a range where a product can fall back or carry that atom off, or where the whole molecule, if it ignored its neighbours, would fill most sites but leaves within a second, as the further step that uses that state up takes a second or no time. Where r²SCAN+rVV10 has a by-product leave within that second, its calculated exit is the further step, and gives no range. By our own criterion the inhibitor stays where a lone molecule takes the layer's form within 100 s at 100 Pa, and then can't return to the gas within a second. A form that loses an H to a metal, or an acidic one to a bare metallic nitride's N or a metal's adsorbed O (whose hop to the metal is assumed), stays instead unless it's over 0.2 eV uphill in free energy, with that H adsorbed or gone as H₂ at 0.1 Pa, and always where we lack the H's energy. The layer is then taken to be complete, unless heat removes one of its molecules, or takes one over the top of a scission on a metal (other than a β hydrogen's), within a second, which may only thin it, and the precursor then has no rate. Nor has it where a form that wouldn't last crosses such a top, or loses one of two fragments other than H, sooner than it returns to the gas. Otherwise, where no form stays the surface is taken to be clean, though a few molecules may still break there, and where only another form does, whose layer wasn't calculated, the precursor has no rate. A layer is full by our own cut-off on what a further molecule gains, and a missing molecule's site is as it was before the inhibitor came. Further bonds, cross-links and reactions of a molecule's leftover ligands are left out, and only a few sorts of loss were searched. A form that has given off a by-product is assumed not to return, though on a hydroxylated oxide it might, by taking a neighbouring OH's proton.", "the_inhibitor's_fate": {"Mo(110)": {"note": "These leave out its decomposition, which has no calculated rate.", "r²SCAN+rVV10": ["stays unless it decomposes", "stays unless it decomposes", "stays unless it decomposes"], "rev-vdW-DF2": ["stays unless it decomposes", "stays unless it decomposes", "stays unless it decomposes"], "optB88-vdW": ["stays unless it decomposes", "stays unless it decomposes", "stays unless it decomposes"]}, "SiO₂": {"r²SCAN+rVV10": ["reacts too slowly to stay", "reacts too slowly to stay", "reacts too slowly to stay"], "rev-vdW-DF2": ["reacts too slowly to stay", "reacts too slowly to stay", "reacts too slowly to stay"], "optB88-vdW": ["reacts too slowly to stay", "reacts too slowly to stay", "reacts too slowly to stay"], "HSE06-D3(BJ)": ["reacts too slowly to stay", "reacts too slowly to stay", "reacts too slowly to stay"], "ωB97M-V": ["reacts too slowly to stay", "reacts too slowly to stay", "reacts too slowly to stay"]}}, "log10_of_the_precursor's_uptake_on_Mo(110)_over_that_on_SiO₂": {"without the inhibitor": {"r²SCAN+rVV10": [7.6, 8.0, "7.0 to 9.6"], "rev-vdW-DF2": [8.5, "7.9 to 9.6", "7.5 to 11.0"], "optB88-vdW": [4.5, "4.7 to 6.4", "4.8 to 8.3"], "spread": [4.0, 3.3, 2.7]}}, "at_250_C": {"the inhibitor": "By r²SCAN+rVV10, on Mo(110) the inhibitor stays unless it decomposes, and on SiO₂ it reacts too slowly to stay. On Mo(110) one more molecule would still lower the free energy, by about 0.7 eV, so a real layer may be denser, and may block better. On Mo(110) no rate is given for the layer's loss by heat.", "without the inhibitor": "By r²SCAN+rVV10, on Mo(110) the precursor binds by 5.7 eV and stays, and is assumed to be taken up at every collision, which is an upper limit, as any barrier on its way in is left out. On Mo(110) its bound state already has a bond far longer than in the gas, and so is partly reacted. On SiO₂ the precursor is taken up by reacting (O–H* + Ru(tmm)(CO)₃ → O–Ru(CO)₃(tmm·H)*), at about 10^-4 s⁻¹. Its calculated uptake is at least tenfold faster on Mo(110) by all 3 methods."}}, "run_times": {"about": "Measured hours of all the calculations that this pair draws on, most of which other records share. A card is a GPU.", "programs": ["dft", "dft", "PET-MAD-S 1.6.0", "simple-dftd3 1.7"], "r²SCAN+rVV10": {"core_hours": 1239.35, "card_hours": 0.27}, "rev-vdW-DF2": {"core_hours": 167.1}, "optB88-vdW": {"core_hours": 159.12}, "HSE06-D3(BJ)": {"core_hours": 1.45, "card_hours": 0.14}, "ωB97M-V": {"core_hours": 5.39, "card_hours": 0.28}, "searches, and other runs": {"core_hours": 426.32, "card_hours": 0.27}}}